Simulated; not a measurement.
{"formula": "AgTaTeO6", "space_group": "P-31c", "property": "Seebeck coefficient against doping and temperature", "of": {"carriers": "electrons"}, "method": {"name": "Boltzmann equation at a constant relaxation time, on r²SCAN's bands with spin–orbit coupling", "program": "The DFT code and BoltzTraP2 26.3.1", "known_error": "In our only tests with gaps over 1 eV in r²SCAN, on three oxides and TiCoSb, whose gaps reach 2.2 eV, it fell short of all 14 measured coefficients, typically by a third. Our checks add no k-points between the lines that a note describes, so a value can occasionally be off by several times what they show, above all where many bands cross near an edge, as in a supercell."}, "notes": ["Each mass is that of one parabolic band with as many electrons and the same conductivity or Seebeck coefficient. Those are of the electrons alone, and count the undoped crystal's own among them.", "While one sign of carrier conducts, the coefficient depends on how the relaxation time changes with energy, and not on its length. The second set of values has scattering in proportion to the density of states, which in doped crystals missed measurements by more, nearly always falling short, and sometimes had the wrong sign.", "The highest power factor is sought among the dopings of 10¹⁷ to 10²¹ per cm³ that give the coefficient the carriers' own sign, and leave the Fermi level within 0.5 eV of the gap.", "Doping only moves the Fermi level in the static crystal's bands, which is crude at 10²¹ per cm³. Phonon drag and polarons are left out, and whether the crystal can be so doped or so heated isn't calculated.", "The remaining notes are on the crystal's structure and ground state.", "r²SCAN puts Cu's and Ag's filled d levels too high, so such a compound's gap is typically 0.8 to 1.5 eV too narrow, and can close."], "caution": "Some of these results are doubtful; see the notes after them.", "structure": {"cell": {"a": 5.292, "c": 10.195}, "sites": [["Ag", "2b", 0, 0, 0], ["Ta", "2c", "1/3", "2/3", 0.25], ["Te", "2d", "2/3", "1/3", 0.25], ["O", "12i", 0.0089, 0.3876, 0.6446]], "relaxed_in": "r²SCAN", "starting_structure": "a calculated one from the Alexandria database"}, "values": {"net_doping_per_cm3": [1e+18, 1e+19, 1e+20, 1e+21], "seebeck_coefficient_microvolt_per_K": {"300 K": [-534, -339, -158, -26], "600 K": [-614, -416, -221, -52], "900 K": [-574, -453, -258, -75]}, "seebeck_coefficient_with_scattering_by_density_of_states_microvolt_per_K": {"300 K": [-455, -265, -124, -17], "600 K": [-574, -378, -194, -37], "900 K": [-593, -426, -233, -55]}, "seebeck_coefficient_by_axis_microvolt_per_K": {"a": {"300 K": [-537, -342, -160, -26], "600 K": [-615, -417, -222, -52], "900 K": [-600, -455, -258, -75]}, "c": {"300 K": [-444, -248, -67, 12], "600 K": [-516, -320, -125, 19], "900 K": [470, -303, -161, 12]}}, "conductivity_over_relaxation_time_1e18_per_ohm_m_s": {"300 K": [0.043, 0.42, 4.1, 33], "600 K": [0.04, 0.39, 3.9, 32], "900 K": [0.051, 0.37, 3.6, 30]}, "conductivity_over_relaxation_time_by_axis_1e18_per_ohm_m_s": {"a": {"300 K": [0.062, 0.62, 6.1, 49], "600 K": [0.059, 0.58, 5.7, 48], "900 K": [0.075, 0.55, 5.4, 46]}, "c": {"300 K": [0.0034, 0.031, 0.17, 0.17], "600 K": [0.0015, 0.014, 0.1, 0.17], "900 K": [0.0037, 0.0089, 0.069, 0.17]}}, "undoped_seebeck_coefficient_microvolt_per_K": {"600 K": -664, "900 K": -495}, "undoped_seebeck_coefficient_with_scattering_by_density_of_states_microvolt_per_K": {"600 K": -918, "900 K": -636}, "undoped_seebeck_coefficient_by_axis_microvolt_per_K": {"a": {"600 K": -806, "900 K": -582}, "c": {"600 K": 918, "900 K": 714}}, "undoped_conductivity_over_relaxation_time_1e18_per_ohm_m_s": {"600 K": 0.00051, "900 K": 0.028}, "undoped_conductivity_over_relaxation_time_by_axis_1e18_per_ohm_m_s": {"a": {"600 K": 0.00071, "900 K": 0.04}, "c": {"600 K": 0.00013, "900 K": 0.0057}}, "undoped_carriers_of_each_sign_per_cm3": {"600 K": 1.1e+16, "900 K": 6.7e+17}, "fermi_level_above_the_conduction_band_bottom_eV": {"300 K": [-0.09, -0.03, 0.05, 0.28], "600 K": [-0.24, -0.12, 0.01, 0.28], "900 K": [-0.38, -0.23, -0.04, 0.27]}, "conductivity_mass_in_electron_masses": {"300 K": [0.66, 0.66, 0.69, 0.86], "600 K": [0.71, 0.71, 0.73, 0.89], "900 K": [0.76, 0.76, 0.78, 0.93]}, "seebeck_mass_in_electron_masses": {"300 K": [1.4, 1.4, 1.4, 0.86], "600 K": [1.3, 1.3, 1.2, 0.88], "900 K": [1.1, 1.1, 1.1, 0.87]}, "highest_power_factor_over_relaxation_time_1e10_W_per_m_K2_s": {"300 K": 10, "600 K": 20, "900 K": 29}, "doping_at_that_power_factor_per_cm3": {"300 K": 1e+20, "600 K": 2e+20, "900 K": 3e+20}, "seebeck_coefficient_at_that_power_factor_microvolt_per_K": {"300 K": -153, "600 K": -168, "900 K": -174}, "gap_of_these_bands_eV": 1.07}, "ground_state": {"method": "r²SCAN", "program": "dft", "energy_above_hull_meV_per_atom": 36, "magnetic_order": "none"}, "notes_on_the_results": {"notes": ["The undoped crystal's own electrons and holes change the coefficient by 10 μV/K or more up to 10¹⁸ per cm³ at 900 K, and the second set's often at heavier doping and lower temperature too. Those values hang on the gap, and on giving electrons and holes the same relaxation time. r²SCAN usually makes a gap too narrow. HSE06 gives these bands a gap of 2.26 eV.", "The bands have a gap of 1.07 eV, against a gap of 1.10 eV without spin–orbit coupling.", "Within 0.3 eV of their bottom, the conduction bands have minima at Γ (one valley) and at Γ (one valley, 0.04 eV higher).", "The sums count the calculated bands' states within 1.2 eV of the band edges, with BoltzTraP2's limit on the Fermi function's argument (fd._FD_XMAX) set to 60. For the second set, our script finds the mean squared velocity at each energy in bins of 0.005 meV, on up to eight randomly shifted k-meshes.", "BoltzTraP2 interpolated the bands from 232 k-points that symmetry leaves distinct, and misses further points near the edges by about 3 meV. The crystal's lattice planes lie up to 10.2 Å apart, so each k-point near a band edge was put on a line of 16 across the zone, at right angles to those planes. As a check, the sums were repeated with lines of half as many, and with a Fourier series that is smoother from one line to the next, each time with other random shifts. That changes the given tables of Seebeck coefficients and conductivities by 4% or less, with a coefficient's size taken as at least 86 μV/K and at most 500.", "The undoped values hang on the gap, and the coefficient above all on the assumption that electrons and holes have the same relaxation time. At 600 K they hold only for a perfect crystal, since a real one's defects can outnumber so few carriers. At 300 K so few carriers cross the gap that they aren't given.", "The values without an axis are for grains of all orientations side by side. It can conduct under 5% as well along c as it does at best, so the coefficient there is of little use, and a few carriers of the other sign can set it."]}, "run_times": {"this_property": ["r²SCAN+SOC single point with band energies, 3 runs (18 atoms, 48 k-points): from 9 s (bands at 28 k-points) to 26 s (bands at 91 k-points) on 16 vCPUs (AMD EPYC), summing to 46 s.", "r²SCAN+SOC single point with band energies (18 atoms, 48 k-points, bands at 153 k-points): 4.0 min on 16 vCPUs (Intel Xeon).", "BoltzTraP2, band interpolation and Boltzmann transport, 3 runs (18 atoms, 8 bands): from 6 s (128 irreducible k-points) to 7 s (232 irreducible k-points) on 4 vCPUs (AMD EPYC), summing to 19 s.", "BoltzTraP2, band interpolation and search for valleys (18 atoms, 8 bands, 85 irreducible k-points): 3 s on 4 vCPUs (AMD EPYC).", "Together these used 77 vCPU-minutes."]}}